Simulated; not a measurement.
{"material": "Pd₃Sn on 3C-SiC(001)", "family": "contacts to silicon carbide", "design": {"semiconductor": "3C-SiC", "face": "(001)", "contact": "Pd3Sn"}, "name": "Pd₃Sn on 3C-SiC(001)", "semiconductor": "3C-SiC", "semiconductor_face": "(001)", "contact": "Pd3Sn", "contact_structure": "relaxed from COD 9004160", "contact_space_group": "Pm-3m", "spin": "none, so any magnetic order is left out", "terminating_element": null, "segregated_element": null, "method": "Periodic cells of alternating semiconductor and contact, each with two interfaces and its own orientation of the contact, which takes the strain. The learned potential PET-MAD chose each cell's endings and arrangement. Our DFT code then relaxed all but the semiconductor's middle in r²SCAN (PAW, 480 eV). A barrier joins r²SCAN's Fermi level to the bulk's HSE06 band edges through the electrostatic potential in that middle, with spin–orbit coupling in the valence edge. It and the interface energy are means of the cell's two interfaces. The interface energy is against the bulk semiconductor and the strained contact, whose strain energy is the learned potential's, at the chemical potentials given, which are in the middle of any range that is left free, and against the pure element for any added atoms. That with no reservoir has each cell at the potentials that favour it least, of those that the two crystals allow. A relaxation has settled once its forces are under 0.12 eV/Å and the next step promises under 0.03 eV, or once they are under 0.35 eV/Å and two steps have gained under 0.03 eV.", "check_against_measurements": {"summary": "This method failed its comparison with measurements on such contacts. Against 8 published barriers of cleanly laid or reacted contacts on bare 6H-SiC, it was 0.39 eV off (root mean square), and 0.18 eV too high on average. Seven more, on oxygen-covered 3C-SiC, were 0.71 eV too low. Over all 15, the difference between two contacts was 0.51 eV off, which is worse than the 0.41 eV of predicting none, and had the right sign in only 12 of 23 pairs that differ by 0.2 eV or more. Most compounds, and interface energies, are unchecked. The calculated gaps are 0.11 to 0.14 eV under the measured ones in Hara's thesis (Kyoto University). So these values are this method's, and aren't known to be a real contact's.", "properties": {}}, "notes": ["with one cell, the barrier is that of the arrangement found, and another search could give a different one", "every interface is clean and at 0 K; the search lets the outer 3 to 4 Å of each crystal mix, which for a reactive metal can take up most or all of the contact, as that may be only 11 Å thick", "the search is short and can miss the lowest arrangement, and the barriers have no image lowering or band bending", "the k-mesh is shifted to leave out the zone's centre, so states at a band's very edge aren't sampled; a negative barrier means that the Fermi level lies in the band, and its size is rough", "VASP supplied the band edges' small steps from the k-mesh to the true extrema, and the spin–orbit shift"], "electron_barrier_eV": 0.82, "hole_barrier_eV": 1.4, "hse06_band_gap_eV": 2.22, "interface_energy_J_per_m2": 1.24, "interface_energy_with_no_reservoir_J_per_m2": 1.84, "values_are": "means over the cells", "cells_without_a_result": 0, "barrier_standard_error_eV": 0.27, "barrier_standard_error_is": "from the 0.27 eV by which such a contact's cells usually scatter", "chemical_potentials_against_the_elements_eV": {"Si": -0.36, "C": -0.36, "Pd": -0.36, "Sn": -1.08}, "cells": [{"contact_face": "(100)", "contact_strains_percent": [-2.7, -2.7], "area_angstrom2": 75.8, "formula": "C80Pd53Si88Sn15", "electron_barrier_eV": 0.82, "hole_barrier_eV": 1.4, "interface_energy_J_per_m2": 1.24, "k_mesh": [4, 4, 1], "largest_force_eV_per_angstrom": 0.077, "relaxation_settled": true, "thickest_mixed_layer_angstrom": 0.0, "contact_atoms": 68, "contact_atoms_over_3.6_angstrom_from_the_semiconductors": 50, "structure_from_the_learned_potential": {"lattice_angstrom": [[6.157, 6.157, 0.0], [-6.157, 6.157, 0.0], [2.149, 3.44, 38.35]], "species": ["Sn", "Sn", "Sn", "Sn", "Pd", "Sn", "Pd", "Pd", "Pd", "Pd", "Pd", "Pd", "Pd", "Pd", "Pd", "Pd", "Pd", "Pd", "Pd", "Si", "Si", "Si", "Si", "Si", "Si", "Si", "Si", "C", "C", "C", "C", "C", "C", "C", "C", "Si", "Si", "Si", "Si", "Si", "Si", "Si", "Si", "C", "C", "C", "C", "C", "C", "C", "C", "Si", "Si", "Si", "Si", "Si", "Si", "Si", "Si", "C", "C", "C", "C", "C", "C", "C", "C", "Si", "Si", "Si", "Si", "Si", "Si", "Si", "Si", "C", "C", "C", "C", "C", "C", "C", "C", "Si", "Si", "Si", "Si", "Si", "Si", "Si", "Si", "C", "C", "C", "C", "C", "C", "C", "C", "Si", "Si", "Si", "Si", "Si", "Si", "Si", "Si", "C", "C", "C", "C", "C", "C", "C", "C", "Si", "Si", "Si", "Si", "Si", "Si", "Si", "Si", "C", "C", "C", "C", "C", "C", "C", "C", "Si", "Si", "Si", "Si", "Si", "Si", "Si", "Si", "C", "C", "C", "C", "C", "C", "C", "C", "Si", "Si", "Si", "Si", "Si", "Si", "Si", "Si", "C", "C", "C", "C", "C", "C", "C", "C", "Si", "Si", "Si", "Si", "Si", "Si", "Si", "Si", "C", "C", "C", "C", "C", "C", "C", "C", "Si", "Si", "Si", "Si", "Si", "Si", "Si", "Si", "Pd", "Pd", "Pd", "Pd", "Pd", "Pd", "Pd", "Pd", "Pd", "Pd", "Pd", "Pd", "Pd", "Pd", "Sn", "Sn", "Sn", "Sn", "Sn", "Pd", "Pd", "Pd", "Pd", "Pd", "Pd", "Pd", "Pd", "Pd", "Pd", "Pd", "Sn", "Pd", "Sn", "Pd", "Sn", "Pd", "Sn", "Pd", "Sn", "Pd", "Pd", "Pd", "Pd", "Pd", "Pd", "Pd", "Pd", "Pd", "Pd"], "cartesian_positions_angstrom": [[-0.925, 11.054, -14.549], [-2.08, 7.34, -14.528], [-3.387, 3.63, -14.416], [1.58, 6.118, -14.44], [-0.96, 4.934, -14.545], [0.382, 2.465, -14.414], [2.779, 3.599, -14.535], [4.119, 7.306, -14.522], [0.383, 8.645, -14.528], [-4.591, 6.123, -14.409], [-1.509, 3.066, -12.521], [2.737, 7.4, -12.16], [0.088, 0.916, -12.128], [-3.126, 8.013, -12.121], [-3.132, 5.214, -12.135], [0.059, 10.458, -12.11], [0.314, 4.957, -12.128], [3.18, 4.668, -12.083], [-0.113, 7.668, -12.069], [4.563, 7.675, -10.485], [-1.491, 4.65, -10.469], [-4.621, 7.678, -10.368], [-4.595, 4.646, -10.369], [-1.484, 10.762, -10.347], [-1.606, 7.718, -10.34], [1.448, 7.686, -10.309], [1.634, 4.641, -10.309], [-1.541, 3.081, -9.339], [4.617, 6.167, -9.283], [1.532, 3.076, -9.267], [-1.542, 6.157, -9.274], [1.545, 9.249, -9.264], [-4.617, 6.162, -9.24], [-1.542, 9.241, -9.229], [1.539, 6.163, -9.205], [-0.021, 3.081, -8.2], [-3.058, 3.082, -8.198], [-0.008, 0.014, -8.174], [-3.072, 6.152, -8.168], [3.093, 6.168, -8.162], [0.004, 9.245, -8.159], [3.073, 3.079, -8.158], [-0.014, 6.156, -8.16], [-0.006, 1.551, -7.09], [-0.012, 4.612, -7.087], [3.092, 7.709, -7.086], [-3.072, 4.611, -7.088], [-0.001, 10.787, -7.081], [3.078, 4.623, -7.078], [-3.078, 7.694, -7.08], [0.0, 7.701, -7.078], [-4.614, 4.619, -5.994], [1.534, 4.618, -5.993], [1.536, 1.542, -5.993], [1.545, 7.701, -5.993], [-1.536, 1.546, -5.988], [-1.541, 4.615, -5.988], [4.618, 4.62, -5.986], [-1.539, 7.699, -5.986], [-1.539, 3.081, -4.896], [-1.54, 6.158, -4.9], [-4.618, 6.159, -4.903], [1.538, 3.08, -4.902], [1.539, 6.159, -4.904], [1.54, 9.238, -4.902], [-1.54, 9.238, -4.898], [4.618, 6.161, -4.901], [0.0, 0.0, -3.81], [0.0, 3.079, -3.81], [-3.079, 3.079, -3.81], [-3.079, 6.157, -3.81], [3.079, 3.079, -3.81], [3.079, 6.157, -3.81], [0.0, 6.157, -3.81], [0.0, 9.236, -3.81], [0.0, 1.539, -2.721], [0.0, 4.618, -2.721], [-3.079, 4.618, -2.721], [-3.079, 7.696, -2.721], [3.079, 4.618, -2.721], [3.079, 7.696, -2.721], [0.0, 7.696, -2.721], [0.0, 10.775, -2.721], [1.539, 10.775, -1.633], [1.539, 1.539, -1.633], [4.618, 7.696, -1.633], [-1.539, 4.618, -1.633], [-1.539, 7.696, -1.633], [4.618, 4.618, -1.633], [1.539, 4.618, -1.633], [1.539, 7.696, -1.633], [-4.618, 6.157, -0.544], [1.539, 3.079, -0.544], [-1.539, 3.079, -0.544], [-1.539, 6.157, -0.544], [-1.539, 9.236, -0.544], [4.618, 6.157, -0.544], [1.539, 6.157, -0.544], [1.539, 9.236, -0.544], [-3.079, 3.079, 0.544], [-3.079, 6.157, 0.544], [0.0, 0.0, 0.544], [0.0, 3.079, 0.544], [0.0, 6.157, 0.544], [0.0, 9.236, 0.544], [3.079, 3.079, 0.544], [3.079, 6.157, 0.544], [-3.079, 4.618, 1.633], [-3.079, 7.696, 1.633], [0.0, 1.539, 1.633], [0.0, 4.618, 1.633], [0.0, 7.696, 1.633], [0.0, 10.775, 1.633], [3.079, 4.618, 1.633], [3.079, 7.696, 1.633], [4.618, 7.696, 2.721], [-1.539, 4.618, 2.721], [-4.618, 4.618, 2.721], [1.539, 1.539, 2.721], [1.539, 4.618, 2.721], [1.539, 7.696, 2.721], [-1.539, 7.696, 2.721], [4.618, 4.618, 2.721], [-1.539, 3.079, 3.81], [-1.539, 6.157, 3.81], [-4.618, 6.157, 3.81], [1.539, 3.079, 3.81], [1.539, 6.157, 3.81], [1.539, 9.236, 3.81], [-1.539, 9.236, 3.81], [4.618, 6.157, 3.81], [0.0, -0.002, 4.899], [0.0, 3.077, 4.9], [-3.078, 3.078, 4.899], [-3.078, 6.155, 4.897], [3.079, 3.077, 4.897], [3.079, 6.154, 4.899], [0.0, 6.155, 4.9], [0.001, 9.235, 4.899], [-3.078, 7.695, 5.984], [3.079, 7.694, 5.987], [-0.001, 7.695, 5.99], [0.0, 1.537, 5.99], [3.079, 4.614, 5.991], [-3.079, 4.617, 5.991], [0.0, 10.773, 5.993], [0.001, 4.615, 5.994], [1.541, 7.692, 7.077], [4.617, 7.694, 7.077], [-4.613, 7.69, 7.076], [-1.543, 7.696, 7.077], [-1.541, 4.619, 7.083], [1.543, 4.608, 7.084], [-1.54, 10.769, 7.083], [-4.616, 4.617, 7.083], [4.621, 6.154, 8.171], [-1.541, 3.076, 8.171], [1.535, 9.23, 8.171], [1.542, 6.151, 8.17], [1.548, 3.062, 8.175], [-1.547, 6.166, 8.174], [-4.611, 6.159, 8.177], [-1.547, 9.227, 8.178], [-0.004, 6.164, 9.251], [0.005, 3.061, 9.251], [3.074, 9.234, 9.254], [3.083, 6.146, 9.256], [0.005, 0.002, 9.26], [-0.004, 9.223, 9.262], [-3.078, 6.172, 9.28], [-3.078, 9.21, 9.284], [0.002, 4.613, 10.302], [0.001, 10.771, 10.332], [3.079, 7.69, 10.333], [-3.083, 4.626, 10.352], [3.085, 4.598, 10.359], [-0.002, 1.533, 10.362], [0.002, 7.691, 10.363], [-3.078, 7.69, 10.418], [-1.524, 4.514, 11.406], [1.526, 4.713, 11.413], [-4.631, 4.645, 11.453], [4.603, 7.644, 11.451], [-1.522, 10.742, 11.456], [1.558, 7.724, 11.452], [-1.511, 7.628, 11.546], [1.512, 1.585, 11.542], [1.837, 9.293, 13.159], [4.336, 6.079, 13.175], [-0.902, 9.275, 13.196], [-5.213, 6.099, 13.21], [1.187, 3.338, 13.2], [-1.214, 5.868, 13.212], [-1.477, 2.99, 13.211], [1.464, 6.229, 13.224], [-3.067, 7.71, 13.637], [0.03, 4.638, 15.479], [-2.443, 9.675, 15.525], [-3.656, 5.757, 15.541], [5.044, 7.183, 15.556], [1.176, 8.251, 15.568], [0.028, 10.792, 15.523], [2.538, 5.897, 15.662], [-1.231, 7.125, 15.665], [1.295, 2.149, 15.678], [-2.478, 3.378, 15.668], [3.107, 7.714, 17.655], [4.368, 5.272, 17.628], [1.878, 4.035, 17.643], [-3.046, 7.714, 17.644], [-5.494, 6.472, 17.661], [1.851, 10.16, 17.638], [-0.602, 8.957, 17.648], [0.635, 6.472, 17.689], [-1.813, 5.24, 17.646], [-0.576, 2.8, 17.679], [4.945, 7.096, 19.719], [2.489, 5.871, 19.735], [-2.437, 9.575, 19.698], [1.266, 2.17, 19.733], [-3.645, 5.853, 19.714], [0.028, 10.79, 19.74], [1.262, 8.348, 19.727], [-1.192, 7.098, 19.735], [0.03, 4.625, 19.736], [-2.432, 3.404, 19.732], [3.095, 7.713, 21.802], [4.335, 5.239, 21.788], [1.902, 4.023, 21.789], [-3.038, 7.726, 21.771], [-5.505, 6.481, 21.76], [1.895, 10.188, 21.805], [-0.61, 8.945, 21.787], [0.647, 6.483, 21.795], [-1.795, 5.251, 21.814], [-0.599, 2.779, 21.8]]}, "structure_relaxed_in_r2scan": {"lattice_angstrom": [[6.157, 6.157, 0.0], [-6.157, 6.157, 0.0], [2.154, 3.433, 38.318]], "species": ["Sn", "Sn", "Sn", "Sn", "Pd", "Sn", "Pd", "Pd", "Pd", "Pd", "Pd", "Pd", "Pd", "Pd", "Pd", "Pd", "Pd", "Pd", "Pd", "Si", "Si", "Si", "Si", "Si", "Si", "Si", "Si", "C", "C", "C", "C", "C", "C", "C", "C", "Si", "Si", "Si", "Si", "Si", "Si", "Si", "Si", "C", "C", "C", "C", "C", "C", "C", "C", "Si", "Si", "Si", "Si", "Si", "Si", "Si", "Si", "C", "C", "C", "C", "C", "C", "C", "C", "Si", "Si", "Si", "Si", "Si", "Si", "Si", "Si", "C", "C", "C", "C", "C", "C", "C", "C", "Si", "Si", "Si", "Si", "Si", "Si", "Si", "Si", "C", "C", "C", "C", "C", "C", "C", "C", "Si", "Si", "Si", "Si", "Si", "Si", "Si", "Si", "C", "C", "C", "C", "C", "C", "C", "C", "Si", "Si", "Si", "Si", "Si", "Si", "Si", "Si", "C", "C", "C", "C", "C", "C", "C", "C", "Si", "Si", "Si", "Si", "Si", "Si", "Si", "Si", "C", "C", "C", "C", "C", "C", "C", "C", "Si", "Si", "Si", "Si", "Si", "Si", "Si", "Si", "C", "C", "C", "C", "C", "C", "C", "C", "Si", "Si", "Si", "Si", "Si", "Si", "Si", "Si", "C", "C", "C", "C", "C", "C", "C", "C", "Si", "Si", "Si", "Si", "Si", "Si", "Si", "Si", "Pd", "Pd", "Pd", "Pd", "Pd", "Pd", "Pd", "Pd", "Pd", "Pd", "Pd", "Pd", "Pd", "Pd", "Sn", "Sn", "Sn", "Sn", "Sn", "Pd", "Pd", "Pd", "Pd", "Pd", "Pd", "Pd", "Pd", "Pd", "Pd", "Pd", "Sn", "Pd", "Sn", "Pd", "Sn", "Pd", "Sn", "Pd", "Sn", "Pd", "Pd", "Pd", "Pd", "Pd", "Pd", "Pd", "Pd", "Pd", "Pd"], "cartesian_positions_angstrom": [[-0.94, 11.058, -14.546], [-2.076, 7.356, -14.527], [-3.392, 3.622, -14.394], [1.569, 6.124, -14.407], [-0.994, 4.917, -14.53], [0.376, 2.481, -14.401], [2.776, 3.598, -14.538], [4.13, 7.337, -14.518], [0.373, 8.664, -14.532], [-4.589, 6.129, -14.429], [-1.508, 3.062, -12.505], [2.725, 7.374, -12.172], [0.14, 0.919, -12.113], [-3.115, 8.03, -12.155], [-3.188, 5.208, -12.117], [0.051, 10.432, -12.148], [0.325, 4.978, -12.141], [3.212, 4.639, -12.087], [-0.145, 7.685, -12.077], [4.569, 7.696, -10.463], [-1.495, 4.621, -10.453], [-4.574, 7.686, -10.349], [-4.644, 4.63, -10.35], [-1.47, 10.759, -10.331], [-1.616, 7.712, -10.322], [1.44, 7.684, -10.315], [1.644, 4.632, -10.316], [-1.539, 3.078, -9.308], [4.622, 6.171, -9.28], [1.536, 3.077, -9.255], [-1.543, 6.145, -9.271], [1.544, 9.239, -9.255], [-4.615, 6.158, -9.239], [-1.54, 9.238, -9.214], [1.54, 6.158, -9.21], [-0.015, 3.079, -8.189], [-3.063, 3.078, -8.188], [-0.006, 0.015, -8.172], [-3.072, 6.144, -8.166], [3.09, 6.168, -8.162], [0.003, 9.239, -8.152], [3.076, 3.079, -8.151], [-0.009, 6.148, -8.16], [-0.003, 1.548, -7.082], [-0.01, 4.609, -7.079], [3.09, 7.705, -7.079], [-3.076, 4.609, -7.081], [-0.003, 10.784, -7.078], [3.076, 4.623, -7.073], [-3.076, 7.69, -7.076], [0.003, 7.694, -7.073], [-4.618, 4.619, -5.992], [1.534, 4.619, -5.99], [1.538, 1.539, -5.992], [1.544, 7.697, -5.991], [-1.536, 1.544, -5.987], [-1.542, 4.614, -5.987], [4.617, 4.619, -5.986], [-1.538, 7.696, -5.986], [-1.539, 3.079, -4.895], [-1.539, 6.155, -4.899], [-4.618, 6.157, -4.901], [1.539, 3.078, -4.901], [1.539, 6.158, -4.9], [1.54, 9.236, -4.901], [-1.539, 9.236, -4.898], [4.618, 6.159, -4.899], [0.0, 0.0, -3.81], [0.0, 3.079, -3.81], [-3.079, 3.079, -3.81], [-3.079, 6.157, -3.81], [3.079, 3.079, -3.81], [3.079, 6.157, -3.81], [0.0, 6.157, -3.81], [0.0, 9.236, -3.81], [0.0, 1.539, -2.721], [0.0, 4.618, -2.721], [-3.079, 4.618, -2.721], [-3.079, 7.696, -2.721], [3.079, 4.618, -2.721], [3.079, 7.696, -2.721], [0.0, 7.696, -2.721], [0.0, 10.775, -2.721], [1.539, 10.775, -1.633], [1.539, 1.539, -1.633], [4.618, 7.696, -1.633], [-1.539, 4.618, -1.633], [-1.539, 7.696, -1.633], [4.618, 4.618, -1.633], [1.539, 4.618, -1.633], [1.539, 7.696, -1.633], [-4.618, 6.157, -0.544], [1.539, 3.079, -0.544], [-1.539, 3.079, -0.544], [-1.539, 6.157, -0.544], [-1.539, 9.236, -0.544], [4.618, 6.157, -0.544], [1.539, 6.157, -0.544], [1.539, 9.236, -0.544], [-3.079, 3.079, 0.544], [-3.079, 6.157, 0.544], [0.0, 0.0, 0.544], [0.0, 3.079, 0.544], [0.0, 6.157, 0.544], [0.0, 9.236, 0.544], [3.079, 3.079, 0.544], [3.079, 6.157, 0.544], [-3.079, 4.618, 1.633], [-3.079, 7.696, 1.633], [0.0, 1.539, 1.633], [0.0, 4.618, 1.633], [0.0, 7.696, 1.633], [0.0, 10.775, 1.633], [3.079, 4.618, 1.633], [3.079, 7.696, 1.633], [4.618, 7.696, 2.721], [-1.539, 4.618, 2.721], [-4.618, 4.618, 2.721], [1.539, 1.539, 2.721], [1.539, 4.618, 2.721], [1.539, 7.696, 2.721], [-1.539, 7.696, 2.721], [4.618, 4.618, 2.721], [-1.539, 3.079, 3.81], [-1.539, 6.157, 3.81], [-4.618, 6.157, 3.81], [1.539, 3.079, 3.81], [1.539, 6.157, 3.81], [1.539, 9.236, 3.81], [-1.539, 9.236, 3.81], [4.618, 6.157, 3.81], [-0.0, -0.0, 4.902], [-0.0, 3.079, 4.902], [-3.078, 3.078, 4.9], [-3.078, 6.156, 4.899], [3.078, 3.078, 4.899], [3.078, 6.156, 4.9], [0.0, 6.156, 4.902], [0.0, 9.235, 4.902], [-3.078, 7.696, 5.986], [3.078, 7.695, 5.989], [-0.001, 7.694, 5.992], [0.001, 1.54, 5.992], [3.078, 4.616, 5.991], [-3.079, 4.617, 5.991], [0.0, 10.774, 5.993], [-0.0, 4.617, 5.994], [1.541, 7.692, 7.081], [4.616, 7.697, 7.08], [-4.613, 7.692, 7.079], [-1.544, 7.697, 7.079], [-1.541, 4.62, 7.085], [1.541, 4.611, 7.085], [-1.541, 10.771, 7.083], [-4.616, 4.617, 7.083], [4.621, 6.157, 8.167], [-1.54, 3.08, 8.173], [1.536, 9.231, 8.168], [1.54, 6.15, 8.172], [1.55, 3.066, 8.173], [-1.548, 6.164, 8.172], [-4.607, 6.159, 8.172], [-1.548, 9.23, 8.173], [-0.009, 6.162, 9.254], [0.01, 3.068, 9.254], [3.072, 9.236, 9.257], [3.085, 6.149, 9.256], [0.009, 0.006, 9.251], [-0.008, 9.224, 9.255], [-3.077, 6.171, 9.282], [-3.078, 9.216, 9.285], [0.0, 4.615, 10.314], [0.001, 10.773, 10.314], [3.078, 7.692, 10.327], [-3.09, 4.624, 10.359], [3.09, 4.605, 10.362], [0.01, 1.533, 10.354], [-0.011, 7.694, 10.359], [-3.077, 7.693, 10.407], [-1.534, 4.495, 11.414], [1.534, 4.736, 11.417], [-4.649, 4.66, 11.444], [4.611, 7.665, 11.428], [-1.507, 10.743, 11.446], [1.546, 7.708, 11.431], [-1.527, 7.643, 11.544], [1.527, 1.58, 11.536], [1.902, 9.301, 13.136], [4.267, 6.086, 13.158], [-0.835, 9.308, 13.21], [-5.291, 6.094, 13.221], [1.192, 3.359, 13.211], [-1.233, 5.853, 13.228], [-1.463, 2.96, 13.246], [1.438, 6.264, 13.256], [-3.065, 7.724, 13.647], [0.032, 4.643, 15.491], [-2.426, 9.667, 15.511], [-3.665, 5.77, 15.507], [5.064, 7.162, 15.529], [1.159, 8.263, 15.529], [0.031, 10.792, 15.561], [2.54, 5.895, 15.653], [-1.239, 7.123, 15.67], [1.303, 2.158, 15.682], [-2.473, 3.386, 15.669], [3.104, 7.712, 17.588], [4.369, 5.272, 17.604], [1.879, 4.043, 17.616], [-3.045, 7.712, 17.631], [-5.489, 6.479, 17.647], [1.855, 10.167, 17.6], [-0.598, 8.954, 17.64], [0.632, 6.476, 17.669], [-1.815, 5.238, 17.624], [-0.572, 2.797, 17.654], [4.929, 7.107, 19.679], [2.482, 5.87, 19.738], [-2.442, 9.58, 19.666], [1.27, 2.171, 19.728], [-3.65, 5.834, 19.689], [0.022, 10.79, 19.731], [1.296, 8.362, 19.692], [-1.192, 7.103, 19.732], [0.024, 4.618, 19.71], [-2.426, 3.408, 19.734], [3.091, 7.713, 21.8], [4.331, 5.242, 21.765], [1.9, 4.019, 21.769], [-3.035, 7.727, 21.753], [-5.509, 6.482, 21.722], [1.899, 10.18, 21.819], [-0.607, 8.95, 21.75], [0.646, 6.485, 21.762], [-1.796, 5.256, 21.8], [-0.605, 2.784, 21.802]]}}], "notes_on_the_results": {"notes": ["the search could add or remove atoms at the chemical potentials given, as if from a reservoir, and the interface energy includes what that gained; had the two crystals been their only source, with pure elements left over, the same cells would give 1.84 J/m², or less if those elements reacted in turn"]}, "run_times": ["structure search with the learned potential PET-MAD (236 atoms): 1,347 s on 16 vCPUs (AMD EPYC).", "r²SCAN relaxation in our DFT code (236 atoms): 224 s on 16 vCPUs (AMD EPYC).", "r²SCAN single point in our DFT code (236 atoms): 1,715 s on 16 vCPUs (AMD EPYC)."]}